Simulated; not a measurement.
{"formula": "SrSiS3", "space_group": "C2/m", "property": "band gap", "method": {"name": "HSE06, without phonons or spin–orbit coupling, but for the values that name the coupling", "program": "dft", "known_error": "In our tests on 150 semiconductors to which it gave 1 to 4 eV, HSE06 missed the measured gap by 0.3 eV on average, and was up to about 1 eV too narrow in ionic ones."}, "notes": ["Coordinates of k are in the reciprocal axes of the conventional cell."], "values": {"band_gap_eV": 3.63, "gap_type": "indirect", "valence_top_at": "zone-boundary point k = (1, 0, 0)", "conduction_bottom_at": "Γ", "least_direct_gap_eV": 4.0, "least_direct_gap_at": "zone-boundary point k = (0.5, 0.5, 0)", "band_gap_with_spin_orbit_eV": 3.63}, "structure": {"cell": {"a": 11.305, "b": 8.831, "c": 4.744, "beta": 93.04}, "sites": [["Sr", "4i", 0.203, 0, 0.7487], ["Si", "4g", 0, 0.3315, 0], ["S", "4i", 0.4011, 0, 0.2268], ["S", "8j", 0.1263, 0.2081, 0.2345]], "relaxed_in": "r²SCAN", "starting_structure": "a calculated one from the Alexandria database"}, "ground_state": {"method": "r²SCAN", "program": "dft", "energy_above_hull_meV_per_atom": 41, "band_gap_eV": 3.04, "magnetic_order": "none"}, "notes_on_the_results": {"notes": ["Spin–orbit coupling doesn't change the gap in r²SCAN on this structure, and so is taken not to change HSE06's."]}, "run_times": {"this_property": ["HSE06 single point with band energies (10 atoms, 36 k-points, bands at 5 k-points): 15 s on 16 vCPUs (AMD EPYC).", "r²SCAN+SOC single point with band energies (10 atoms, 45 k-points, with a search for the band edges over many further k-points): 7 s on 16 vCPUs (AMD EPYC).", "Together these used 5.9 vCPU-minutes.", "Of these, the runs added for a study of the band edges with spin–orbit coupling (methods run: r²SCAN+SOC) used 1.9 vCPU-minutes.", "A calculation may also rest on runs that weren't added for it."]}}